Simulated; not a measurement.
{"formula": "KLiU2S4", "space_group": "Cmcm", "property": "refractive index and optical absorption", "method": {"name": "r²SCAN by independent particles, moved to HSE06's gap, without excitons, local fields, phonons or spin–orbit coupling", "program": "dft", "known_error": "In our test on PbTe, whose gap spin–orbit coupling nearly closes, this method falsely made it a solar cell of 28% efficiency."}, "notes": ["In a magnet one shift for all transitions is crude, and those within an ion's own shell, which colour many such crystals, are missing. With uranium, spin–orbit coupling could lower the edge by anything from almost nothing to about 1.2 eV, and no value from this spectrum is corrected for that. If p, d or f levels of uranium form a band edge, spin–orbit coupling mixes them, which can brighten a weak or forbidden transition, though not one that parity forbids, and can shrink the spread between polarisations. r²SCAN misplaces the f levels of uranium, so the transitions from or to them are unreliable.", "Spin–orbit coupling, which is left out, splits a partly filled f shell, and may change the gap and this spectrum markedly.", "The onsets share the error of HSE06's gap. We have no test on such magnets, and in our tests on four magnetic dioxides of actinides HSE06 missed the measured gap by 0.3 eV on average.", "Coordinates of k are in the reciprocal axes of the conventional cell.", "The remaining notes are on the crystal's structure and ground state.", "A partly filled 5f shell has several states in r²SCAN, and a calculation can end in one that is up to 0.1 eV per atom above the lowest, with another gap and another ranking of the magnetic orders.", "The ground state's moments on uranium are the spins alone, without the orbital moments that spin–orbit coupling brings. The real moments on uranium, and their order, may be quite different, or they may vanish.", "r²SCAN puts the filled 5f levels of uranium too high and the empty ones too low, so the real gap may be much wider than r²SCAN's.", "r²SCAN can choose the wrong magnetic order, or give one to a crystal that really has none."], "caution": "Some of these results are doubtful; see the notes after them.", "structure": {"cell": {"a": 4.071, "b": 13.721, "c": 14.134}, "sites": [["K", "4c", 0, 0.1075, 0.25], ["Li", "4c", 0, 0.8345, 0.25], ["U", "8f", 0, 0.3686, 0.0594], ["S", "4a", 0, 0, 0], ["S", "4c", 0, 0.4266, 0.25], ["S", "8f", 0, 0.2621, 0.61]], "relaxed_in": "r²SCAN", "starting_structure": "a calculated one from the Alexandria database"}, "values": {"refractive_index_at_long_wavelengths": 3.05, "electronic_permittivity": 9.28, "refractive_index_at_589_nm": 1.8, "refractive_index_at_589_nm_by_polarisation": {"along a": 1.43, "along b": 1.8, "along c": 2.22}, "birefringence_at_long_wavelengths": 0.592, "birefringence_at_589_nm": 0.799, "abbe_number": null, "onset_of_direct_absorption_at_1_per_μm_eV": 0.68, "onset_above_band_gap_eV": 0.0, "onset_of_direct_absorption_at_10_per_μm_eV": 1.19, "direct_absorption_at_589_nm_per_μm": 18, "efficiency_of_an_ideal_solar_cell_0.5_μm_thick_by_direct_absorption_percent": 22.9}, "ground_state": {"method": "r²SCAN", "program": "dft", "energy_above_hull_meV_per_atom": 9, "magnetic_order": "ferromagnetic", "kind_of_order_is_decided_in_this_method": false}, "notes_on_the_results": {"notes": ["Spin–orbit coupling takes much of r²SCAN's gap, so this spectrum, which lacks it, may be far from the real one.", "Every transition is moved up by 0.30 eV, which makes the least direct gap 0.68 eV, as in HSE06. That is also its band gap.", "The transition across r²SCAN's least direct gap, at the zone-boundary point k = (0, 1, 0), is weak: its Kane energy 2|p|²/m is 0.18 eV, as a mean over polarisations (0.00 along a, 0.52 along b and 0.02 along c). That is summed over the 2 transitions within about 0.03 eV of the lowest. The first transition at that point whose mean Kane energy is 1 eV or more lies 2.99 eV higher.", "Some polarisation reaches 1 per μm at 0.68 eV, and at 1.03 eV all of them do, a spread of 0.34 eV. By axis, it is first reached at 0.73 eV along a, 0.68 eV along b and 1.03 eV along c.", "Up to 8 eV, the mean ε₂, smoothed by 0.1 eV, has peaks of 8.4 at 1.5 eV and 6.4 at 4.8 eV.", "Light of 589 nm lies above the direct gap, so the index there is the real part of a complex one, which we haven't tested and which can change fast with the wavelength. The mean index doesn't rise from 656 nm to 486, where it is 2.22 and 2.05, so it has no Abbe number.", "Sunlight (AM1.5G) offers 61.0 mA/cm² above the band gap of 0.68 eV, of which a film 500 nm thick on a mirror, with no reflection at its front, absorbs 60.7. With only the radiative loss of a perfect absorber with that gap, a film's efficiency would be 22.9%.", "The remaining notes are on the crystal's structure and ground state.", "The magnetic order is undecided, since the lowest states are too close to rank with confidence."]}, "run_times": {"this_property": ["HSE06 single point with band energies, 3 runs (16 atoms, 24 k-points, spin-polarised): from 9.1 min to 26 min (both of those: bands at 3 k-points) on 16 vCPUs (Intel Xeon), summing to 57 min.", "PBEsol+U single point, 2 runs (16 atoms, 12 k-points, spin-polarised): 41 to 99 s each on 4 vCPUs (Intel Xeon).", "PBEsol+U search for the lowest filling of the orbitals (16 atoms, 12 k-points, spin-polarised, light settings): 89 s on 4 vCPUs (Intel Xeon).", "r²SCAN single point with independent-particle optics, 2 runs (16 atoms, 240 k-points, spin-polarised): 3.4 min (1 k-point for the optics, 69 empty bands) and 22 min (121 empty bands, k·p interpolation between the k-points) on 16 vCPUs (Intel Xeon).", "Together these used 22 vCPU-hours."]}}